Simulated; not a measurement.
{"formula": "Ca3CoN3", "space_group": "Cmcm", "property": "effective masses", "method": {"name": "r²SCAN without spin–orbit coupling or phonons, as the bare bands' conductivity masses, averaged over each edge's carriers at 300 K", "program": "The DFT code and BoltzTraP2 26.3.1", "known_error": "We have no test on magnets, whose masses depend strongly on the functional."}, "notes": ["A carrier's mass is the harmonic mean over directions.", "The distance to the next band is the least at one k-point, among the states within 0.1 eV of the edge.", "The masses are averaged over magnetic domains.", "The moments are held in their order, which a real crystal may have lost at 300 K. Another order, even of nearly the same energy, can halve or double a heavy mass.", "The remaining notes are on the crystal's structure and ground state.", "A non-collinear magnetic order, of which none was calculated, may be lower.", "r²SCAN can choose the wrong magnetic order, or give one to a crystal that really has none."], "caution": "Some of these results are doubtful; see the notes after them.", "structure": {"cell": {"a": 8.505, "b": 9.931, "c": 4.972}, "sites": [["Ca", "4c", 0, 0.1074, 0.25], ["Ca", "8g", 0.2218, 0.3787, 0.25], ["Co", "4c", 0, 0.6896, 0.25], ["N", "4c", 0, 0.876, 0.25], ["N", "8g", 0.1982, 0.634, 0.25]], "relaxed_in": "r²SCAN", "starting_structure": "a calculated one from the Open Quantum Materials Database"}, "values": {"electron_mass_mₑ": 2.2, "electron_masses_by_direction_mₑ": {"along b": 1.1, "along c": 3.9, "along a": 4.1}, "electron_density_of_states_mass_mₑ": 2.2, "effective_density_of_conduction_states_at_300_K_per_cm3": 8.1e+19, "distance_to_the_next_conduction_band_of_its_spin_eV": 0.2, "hole_mass_mₑ": 2.6, "hole_masses_by_direction_mₑ": {"along c": 1.0, "along a": 12, "along b": 14}, "hole_density_of_states_mass_mₑ": 5.9, "effective_density_of_valence_states_at_300_K_per_cm3": 3.6e+20, "distance_to_the_next_valence_band_of_its_spin_eV": 0.21}, "ground_state": {"method": "r²SCAN", "program": "dft", "energy_above_hull_meV_per_atom": 23, "magnetic_order": "antiferromagnetic"}, "notes_on_the_results": {"notes": ["The gap of these bands, 0.23 eV, is well under HSE06's, 1.29, but HSE06 can overstate the gaps of such compounds, so either may be the nearer.", "The real crystal may be a metal, without these band edges.", "The magnetic cell is twice as large as the crystal's primitive cell. That folds the bands, so the next band can be the same one, brought from another wavevector.", "The remaining notes are on the crystal's structure and ground state.", "The crystal lies 23 meV per atom above another structure of this formula, one from the Materials Project in space group P6_3/m.", "Calculated moments can open a gap as narrow as this crystal's in one that is really a metal, as r²SCAN's do in TaSe₂, though a real gap may also be wider."]}, "run_times": {"this_property": ["r²SCAN single point with band energies, 5 runs (28 atoms, 108 k-points, spin-polarised): from 33 s (bands at 43 k-points) to 2.8 min (bands at 320 k-points) on 16 vCPUs (AMD EPYC), summing to 8.0 min.", "BoltzTraP2, band interpolation and Boltzmann transport (28 atoms, 10 bands, 559 irreducible k-points): 5 s on 4 vCPUs (Intel Xeon).", "Together these used 2.1 vCPU-hours."]}}